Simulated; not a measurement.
{"formula": "Rb2PbO3", "space_group": "Cmc2_1", "property": "large polarons", "method": {"name": "r²SCAN, by Fröhlich's model and Feynman's solution of it, from the band masses, the Born charges and the vibrations at Γ", "program": "dft", "known_error": "In our tests on six simple semiconductors and halides, the electrons' coupling lay within 20% of the value that follows from measurements in five (listed by Devreese, arXiv:cond-mat/0004497) and was half of it in CuCl (whose measured phonon we took from memory), and holes, edges of d or f bands and compounds of Pb, Bi or Po weren't tested."}, "notes": ["Spin–orbit coupling is left out. Where an edge is made of the levels of Pb, other than s levels, it can change that carrier's mass severalfold, and the other values change with the mass.", "Masses are in electron masses, at the polar phonons' energy from each band edge, and α is the Fröhlich coupling. The model leaves out short-range forces, which can trap a carrier whatever its α.", "The remaining notes are on the crystal's structure and ground state.", "The gap in r²SCAN is typically 20 to 30% too narrow, by our tests."], "values": {"electron_frohlich_coupling": 2.56, "electron_polaron_binding_meV": 99, "electron_polaron_mass_m_e": 0.84, "hole_frohlich_coupling": 10.4, "hole_polaron_binding_meV": null, "hole_polaron_mass_m_e": null, "mean_longitudinal_polar_phonon_meV": 38}, "structure": {"cell": {"a": 10.932, "b": 7.411, "c": 6.048}, "sites": [["Rb", "8b", 0.1621, 0.1428, 0], ["Pb", "4a", 0, 0.4068, 0.4739], ["O", "4a", 0, 0.139, 0.4011], ["O", "8b", 0.1295, 0.5216, 0.2341]], "relaxed_in": "r²SCAN", "starting_structure": "a measured one from the Crystallography Open Database"}, "ground_state": {"method": "r²SCAN", "program": "dft", "energy_above_hull_meV_per_atom": 0, "magnetic_order": "none"}, "notes_on_the_results": {"notes": ["ε∞ is 3.45 and ε₀ is 9.51, and 1/ε∞ − 1/ε₀, as a mean over directions, is 0.183. The longitudinal polar modes that screen most lie between 15 and 73 meV. One mean stands for them only roughly.", "Electrons, at Γ: the conductivity mass is 0.49, and α uses ⟨√m⟩² = 0.49. Summed over the polar modes, α is 2.56, and with a mean phonon of 37 meV the length √(ħ/2mω) is 14.4 Å. The polaron is bound by 99.1 meV, and its mass is 0.84.", "Holes, at Γ: the conductivity mass is 6.6, and α uses ⟨√m⟩² = 7.9. Summed over the polar modes, α is 10.44, and with a mean phonon of 37 meV the length √(ħ/2mω) is 3.6 Å. The polaron is bound by 529 meV, and its mass is 1900. With the band's anisotropy, the coupling adds to the polaron's mass, to first order, as α = 15.66 would in a round band. By direction and band, the masses run from about 1.4 to 36 or more, so one mass stands for them only roughly. The polaron's binding and mass count as no value, since so strongly coupled a carrier may well trap itself and hop, which a large polaron's model doesn't describe. Many carriers would lie further from the edge than the band was followed, so the conductivity mass and the polaron's mass are rough.", "Each band within 0.12 eV of an edge is calculated out to 0.4 Å⁻¹ from it, and interpolated smoothly between the calculated directions. The conductivity mass is from the carriers' mean squared speed in those bands, by Boltzmann's weights. Their kT is set to two fifths of the phonons' energy, so that a parabolic band's current would be carried at that energy.", "For the coupling and the range of masses, a band is taken as a parabola in each direction, which understates α and the polaron's mass where it flattens further out. Where it doesn't reach the phonons' energy, the parabola is fitted where it comes nearest to that, and is rough. In the coupling, a split-off band counts by its Boltzmann factor at 300 K, or is left out if it's over 0.04 eV away and flat in some direction. A polaron's mass is the conductivity mass times the factor that Feynman's whole solution gives for the ellipsoid that best fits its band."]}, "run_times": {"this_property": ["r²SCAN DFPT Γ-point phonons, permittivity and Born charges with their ground state (12 atoms, 72 k-points, further k-points of its own for the field's response): 45 s on 16 vCPUs (AMD EPYC).", "r²SCAN single point with band energies (12 atoms, 36 k-points, bands at 56 k-points): 25 s on 4 vCPUs (AMD EPYC).", "Together these used 14 vCPU-minutes."]}}